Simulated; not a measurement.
{"formula": "GdYBr6", "space_group": "C2", "property": "orbital make-up of the electronic states", "method": {"name": "r²SCAN+rVV10, with Löwdin's projections of the states", "program": "our DFT code", "known_error": "In our tests on 61 crystals, our DFT code and VASP agreed within 0.05 eV on a centre and 1 point on a share nine times in ten, but another choice of orbitals often changes a share by 10 to 60% of itself, and typically moves a centre by 0.1 eV, or by 0.3 for an early metal's d and 0.7 for a metal's p."}, "notes": ["Our DFT code projects the states on free atoms' orbitals, made orthogonal by Löwdin's method, and our own script averages over energy, so counts and shares are approximate.", "A shell's centre is the mean energy of the middle 80% of its filled states, over all its element's atoms, and its marks are the means around their 10% and 90% points. Its count includes its share of the bonds, so a formally empty shell has one too.", "r²SCAN puts Gd's filled 4f states about 3 eV too high, and its empty ones too low.", "The shares of the highest filled and the lowest empty state are means over any states that are degenerate with them. Those within 0.3 eV can differ, since a flatter band nearby can outweigh that state.", "The rest of the states lies in shells that aren't named, such as most elements' outer s, or in no orbital, as between the atoms. Most metals' empty p shells aren't projected on, so their neighbours' counts and shares take in part of that weight.", "The d shells of Gd and Y are wide enough to take in part of the neighbours' states, so their weight in the filled states can be too high.", "These states are calculated without spin–orbit coupling, which would split Br 4p and Gd 4f.", "The remaining notes are on the crystal's structure and ground state.", "The gap of a halide in r²SCAN+rVV10 is typically 25 to 35% too narrow, by our tests.", "r²SCAN+rVV10 can choose the wrong magnetic order, or give one to a crystal that really has none."], "caution": "The crystal's structure or ground state is in some doubt; see the notes after the results.", "values": {"filled_shells": {"Gd 5d": {"electrons_per_atom": 1.7, "centre_eV": null, "lower_mark_eV": null, "upper_mark_eV": -0.9}, "Gd 4f": {"electrons_per_atom": 7.1, "centre_eV": -3.71, "lower_mark_eV": -3.7, "upper_mark_eV": -3.7}, "Y 4d": {"electrons_per_atom": 1.7, "centre_eV": null, "lower_mark_eV": null, "upper_mark_eV": -1.0}, "Br 4p": {"electrons_per_atom": 5.3, "centre_eV": -1.31, "lower_mark_eV": -2.4, "upper_mark_eV": -0.4}}, "shares_within_0.3_eV_of_the_valence_band_top_percent": {"Br 4p": 97, "Gd 5d": 1, "Gd 4f": 1, "Y 4d": 1, "the rest": 1}, "shares_within_0.3_eV_of_the_conduction_band_bottom_percent": {"Gd 4f": 97, "Br 4p": 1, "Y 4d": 1, "the rest": 1}, "shares_of_the_highest_filled_state_percent": {"Br 4p": 98, "Gd 4f": 1, "the rest": 1}, "shares_of_the_lowest_empty_state_percent": {"Gd 4f": 97, "Y 4d": 1, "the rest": 1}, "other_spins_edge_below_the_valence_band_top_eV": 0.1, "other_spins_edge_above_the_conduction_band_bottom_eV": 0.54, "top_and_bottom_have_opposite_spins": true}, "structure": {"cell": {"a": 7.129, "b": 12.315, "c": 6.783, "beta": 110.45}, "sites": [["Gd", "2a", 0, 0, 0], ["Y", "2a", 0, 0.6672, 0], ["Br", "4c", 0.2413, 0.6605, 0.7522], ["Br", "4c", 0.2306, 0.832, 0.2548], ["Br", "4c", 0.2457, 0.0086, 0.7515]], "relaxed_in": "r²SCAN+rVV10", "starting_structure": "a calculated one from the Open Quantum Materials Database"}, "ground_state": {"method": "r²SCAN+rVV10", "program": "our DFT code", "energy_above_hull_meV_per_atom": 14, "magnetic_order": "ferromagnetic", "kind_of_order_is_decided_in_this_method": false}, "notes_on_the_results": {"notes": ["Part of Gd 5d lies far down, among the s bands, which pull its lower mark down to −13.2 eV, and can pull its centre too, which comes out at −2.91 eV, so neither is given as a value.", "Part of Y 4d lies far down, among the s bands, which pull its lower mark down to −12.5 eV, and can pull its centre too, which comes out at −2.75 eV, so neither is given as a value.", "Energies are from the valence-band top, and states are counted down to −12 eV, or −17 for Gd 5d, Y 4d and Br 4p. A shell may have gaps between its marks, so its centre is a mean and needn't be a level. Weight in a distant band can pull a mark far out, and the centre too.", "The remaining notes are on the crystal's structure and ground state.", "The magnetic order is undecided, since the lowest states are too close to rank with confidence.", "The gap depends on the order: in r²SCAN+rVV10 and on the same k-points, another state, with opposed spins and no net moment, has a gap that is 0.05 eV wider."]}, "run_times": {"this_property": ["Our DFT code, r²SCAN+rVV10 single point with density of states (8 atoms, 100 k-points, 900-point k-mesh for the density of states, spin-polarised): 60 s on 16 vCPUs (AMD EPYC)."]}}